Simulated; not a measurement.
{"formula": "MnFe2O4", "space_group": "Fd-3m", "property": "the elastic constants, and the bulk, shear and Young's moduli", "method": {"name": "small strains, starting from the crystal as relaxed in vdW-DF3-opt2", "program": "VASP 6.6.1", "run_in": "vdW-DF3-opt2", "as_run": ["VASP strained the relaxed crystal, in vdW-DF3-opt2."], "in_general": "The cell is strained slightly along each independent direction, its atoms are relaxed, and the elastic constants are read from the stresses, in the ground state's own method and magnetic order. The moduli are Hill's means for a dense polycrystal at 0 K. They say how a perfect crystal gives at first, and nothing of when it yields or breaks. Our DFT code, VASP or ABINIT gives the forces and stresses, and our own scripts fit the constants to them. Outside our DFT code they also relax the atoms, and they correct VASP's stress for its cutoff.", "caveats": ["The ground state's runs didn't search the filling of the open d or f shell, so a state of lower energy, perhaps with a gap, may have been missed.", "It is calculated as a normal spinel, with all the Mn on the tetrahedral sites. Real samples are partly inverted."]}, "notes": ["VASP strained the relaxed crystal, in vdW-DF3-opt2."], "values": {"bulk_modulus_in_GPa": null, "shear_modulus_in_GPa": null, "Young's_modulus_in_GPa": null}, "structure": {"origin_choice": 2, "cell": {"a": 8.369}, "sites": [["Mn", "8a", 0.125, 0.125, 0.125], ["Fe", "16d", 0.5, 0.5, 0.5], ["O", "32e", 0.2547, 0.2547, 0.2547]], "relaxed_in": "vdW-DF3-opt2", "starting_structure": "a measured one from the Crystallography Open Database"}, "notes_on_the_results": {"notes": ["Stiffness: no result. A strained cell's calculation didn't finish."]}, "run_times": {"this_calculation": ["The learned potential PET-OMat, finite-difference Hessian to precondition DFT's relaxation (14 atoms): 10 s on 4 vCPUs (Intel Xeon).", "VASP, vdW-DF3-opt2 relaxation in a fixed cell for the elastic constants, unfinished (14 atoms, 10×10×10 k-mesh, spin-polarised): 6.0 h on 16 vCPUs (AMD EPYC).", "Together these used 96 vCPU-hours."]}}